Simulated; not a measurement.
{"formula": "ScRh4Sn6", "space_group": "I-42m", "property": "Mössbauer parameters", "of": {"nucleus": "119Sn"}, "method": {"name": "r²SCAN", "program": "dft", "known_error": "In our tests its isomer shifts missed 27 measured ones by 0.12 mm/s on average, and its splittings were typically a quarter off, and too large for tin(II)."}, "notes": ["The parameters are for atoms at rest. Velocities are for the γ ray of 23.87 keV. The splitting has the sign of eQVzz, for the excited level's tabulated quadrupole moment Q of −132 mb (Stone, IAEA, INDC(NDS)-0833, 2021). A site's number counts its element's sites in the structure's order.", "The isomer shift is against CaSnO₃ or SnO₂, from the density at the nucleus by a straight line that is fitted to the measured shifts of 27 sites. How well it ranks similar crystals hasn't been tested.", "Spin–orbit coupling is left out, which can move the gradients at and beside Sn. In our tests it moved some heavy elements' by next to nothing, and Bi's in Bi₂Se₃ by over half."], "values": {"sites": {"Sn1": {"isomer_shift_mm_per_s": 1.8, "quadrupole_splitting_mm_per_s": -2.65, "Vzz_1e21_V_per_m2": 31.0, "asymmetry": 0.43, "Vzz_axis": "along c"}, "Sn2": {"isomer_shift_mm_per_s": 1.88, "quadrupole_splitting_mm_per_s": 1.93, "Vzz_1e21_V_per_m2": -23.2, "asymmetry": 0.12, "Vzz_axis": "towards a neighbouring Rh"}}, "mean_isomer_shift_mm_per_s": 1.85}, "structure": {"cell": {"a": 6.887, "c": 9.63}, "sites": [["Sc", "2a", 0, 0, 0], ["Rh", "8i", 0.1882, 0.1882, 0.4267], ["Sn", "4c", 0, 0.5, 0], ["Sn", "8i", 0.1582, 0.1582, 0.7091]], "relaxed_in": "r²SCAN", "starting_structure": "a calculated one from the Alexandria database"}, "ground_state": {"method": "r²SCAN", "program": "dft", "energy_above_hull_meV_per_atom": 50, "magnetic_order": "none"}, "notes_on_the_results": {"notes": ["By Löwdin's projections, Sn1's valence shell holds 1.38 s and 2.62 p electrons, of which the p orbital along the axis of Vzz holds 0.66 electrons, and the two across it 0.98 each on average; Sn2's valence shell holds 1.43 s and 2.64 p electrons, of which the p orbital along the axis of Vzz holds 1.02 electrons, and the two across it 0.81 each on average. These counts move charge from anions to cations, so they compare only between sites with like neighbours, and to about 0.03 electron. In our tests such counts followed large changes of a gradient, but not always those of about 10%. In a few test crystals an s electron was worth about +3.6 mm/s of shift, and a p electron −0.4."]}, "run_times": {"this_property": ["r²SCAN single point with electric field gradients (11 atoms, 10×10×10 k-mesh): 18 s on 16 vCPUs (AMD EPYC).", "r²SCAN single point with electric field gradients (11 atoms, 384 k-points): 37 s on 4 vCPUs (AMD EPYC).", "r²SCAN single point (11 atoms, 384 k-points): 50 s on 4 vCPUs (AMD EPYC).", "Together these used 11 vCPU-minutes."]}}